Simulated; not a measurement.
{"formula": "AgRuO3", "space_group": "R-3c", "property": "magnetic ordering temperature, exchange couplings and magnons", "method": {"name": "r²SCAN linear response, with a classical Monte Carlo", "program": "The DFT code and UppASD 6.0.2"}, "notes": ["The spins are turned slightly, with all the electrons free to relax, and the energy is mapped on E = −Σ J e·e over pairs of unit vectors, so a positive J favours parallel spins.", "The magnons are from linear spin-wave theory without anisotropy.", "The Curie–Weiss temperature is much rougher than an ordering temperature, and can have the wrong sign where couplings compete.", "A coupling's neighbours are the number of such pairs that an atom of its first site has, on average.", "With the same couplings, quantum spins S would have mean-field and Curie–Weiss temperatures (S + 1)/S times as large as these classical ones.", "The remaining notes are on the crystal's structure and ground state.", "r²SCAN can choose the wrong magnetic order, or give one to a crystal that really has none."], "caution": "Some of these results are doubtful; see the notes after them.", "structure": {"cell": {"a": 5.23, "c": 32.234}, "sites": [["Ag", "12c", 0, 0, 0.0694], ["Ru", "12c", 0, 0, 0.1687], ["O", "36f", 0.006, 0.3833, 0.0331]], "relaxed_in": "r²SCAN", "starting_structure": "a calculated one from the Open Quantum Materials Database"}, "values": {"neel_temperature_K": 129, "mean_field_temperature_K": 380, "curie_weiss_temperature_K": -645, "model_keeps_the_order": true, "magnon_bandwidth_meV": 67, "fastest_magnon_speed_km_per_s": 20, "slowest_magnon_speed_km_per_s": 8.4, "mean_spins_with_what_they_induce_μB": {"Ru": 2.51}, "chief_couplings": [{"pair": "Ru–Ru", "distance_Å": 3.02, "neighbours": 3, "spins": "opposed", "J_meV": -40.8}, {"pair": "Ru–Ru", "distance_Å": 5.23, "neighbours": 6, "spins": "parallel", "J_meV": -5.7}, {"pair": "Ru–Ru", "distance_Å": 5.23, "neighbours": 1, "spins": "opposed", "J_meV": -2.4}, {"pair": "Ru–Ru", "distance_Å": 6.04, "neighbours": 3, "spins": "opposed", "J_meV": -4.2}, {"pair": "Ru–Ru", "distance_Å": 7.99, "neighbours": 6, "spins": "opposed", "J_meV": 0.9}]}, "ground_state": {"method": "r²SCAN", "program": "dft", "energy_above_hull_meV_per_atom": 0, "magnetic_order": "antiferromagnetic"}, "notes_on_the_results": {"notes": ["In this calculation it is an insulator.", "All of one atom's couplings add up to: Ru +98.2 meV. In such a sum each counts as positive where it favours this order. The model fades them out between 7 and 14 Å, and each sum is of the faded ones, though the chief couplings are given whole. In the model, parallel spins lie 132 meV per spin above this order, with the structure held.", "In the model this order is stable against every small turn, so no spiral, canting or other order lies lower.", "In one direction its order has next to no stiffness, since its layers or chains are hardly coupled or since couplings cancel, and a lone layer or chain of such spins never quite orders. So the Monte Carlo's figure is only an estimate: the temperature at which the order spreads across the finite sample that was simulated, or across one of its layers. Whether and where the real crystal orders would depend on its anisotropy and on quantum fluctuations, which are left out. Couplings that oppose this order cancel 31% of those that favour it. The Monte Carlo's figure is sensitive to errors in that share.", "The response is on a k-mesh of 100 points, with a smearing of 0.05 eV.", "Moments on 4d and 5d elements, here Ru, often shrink when they're turned far, which this model leaves out.", "The remaining notes are on the crystal's structure and ground state.", "Without a U, the gap in r²SCAN of a compound with moments on an open d shell can be several times too narrow.", "The ground state leaves out spin–orbit coupling, which is strong on Ru, and can change or remove the moments, and with them the order and any gap."]}, "run_times": {"this_property": ["r²SCAN single point (20 atoms, 50 k-points, spin-polarised, light settings): 13 s on 4 vCPUs (AMD EPYC).", "r²SCAN single point with exchange couplings (20 atoms, 100 k-points, spin-polarised): 3.9 min on 16 vCPUs (Intel Xeon).", "UppASD, classical Heisenberg Monte Carlo temperature scan with the model's ground state and spin waves (4 spins and 364 couplings per cell, supercells of some thousands of spins): 3.5 min on 2 vCPUs (AMD EPYC).", "Together these used 71 vCPU-minutes."]}}